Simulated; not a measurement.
{"property": "hyperfine couplings of a paramagnetic defect, as ESR and ENDOR would see them", "host": "α-quartz SiO₂", "formula": "SiO2", "defect": "C on a site of Si next to an interstitial O", "symbol": "C_Si–O_i", "charge": 1, "spin_S": "1/2", "method": "Every coupling is calculated by DFT, and not measured, in the plane-wave PAW program VASP 6.6.1 (a patched build), with the tensors as in Szász, Hornos, Marsman and Gali (Phys. Rev. B 88, 075202). Each is under its method's name: the screened hybrid HSE06; DD-PBE0, an unscreened hybrid with a share of 1/ε∞ = 0.417 of exact exchange (with ε∞ from r²SCAN in our DFT code); the meta-GGA r²SCAN; or the GGA PBEsol. With less exact exchange a trapped carrier tends to spread further. The cell has 144 sites, on r²SCAN's lattice from our DFT code, with the Γ point alone, a cutoff of 400 eV and the PAW files C, O and Si_GW. The starting structure and the spin came from an earlier search over sites, shapes and spins, in r²SCAN and HSE06 in our DFT code. HSE06 relaxed it at that spin, aiming at forces under 0.05 eV/Å. Each method was then made self-consistent at that one structure and spin, from HSE06's orbitals. The contact term includes VASP's perturbative term for the core's polarisation at C and O, which VASP finds with a GGA's potential in every method. It leaves out the frozen core's polarisation at Si. The calculation is scalar-relativistic, with no spin–orbit coupling, and so has no g shift and no orbital term. It has no vibrations either. Nuclear spins, moments and abundances are from EasySpin's table, after Stone (IAEA INDC(NDS)-0658 and 0650).", "lab_check": "For nuclei other than transition-metal guests' own, the method passed its check against 73 measured couplings of 45 centres: HSE06's median error in a coupling's size was 7%, with 65 within 30%. DD-PBE0's was 7%, r²SCAN's 10% and PBEsol's 19%. HSE06's median error in 16 measured quadrupole couplings' sizes was 8%, and 58 of 71 centres had the point group of their source's model. Signs weren't checked, and many of the measured values were read from abstracts or from others' tables. Another 8 measured centres have no finished calculation.", "known_error": "In tests in HSE06 on a few centres, the largest coupling of the atom with the most spin changed by up to 7% in a cell twice as large (5 centres, in SiC, AlN, Si₃N₄ and HfO₂), by up to 3% with a higher cutoff and finer grids (9 centres), and by under 1% when relaxed further (10). In the first two of those tests, weaker couplings changed by up to 11% and 6%. All of those were at the Γ point. For five more centres in smaller cells of InGaZnO₄, In₂O₃ and ZnO, three of them at a mean-value point, the higher cutoff and finer grids changed none by over 4%. In narrower gaps the spin reaches further, and the errors are larger: for Se⁺ in Si, in PBEsol, 512 sites on a mesh changed the nearest Si's coupling by about 20%, and a weaker one by over a factor of two. Each PAW file was tested on a few small radicals or free ions, against all-electron X2C in PySCF in the same functional, with the coupling's operator by our own code. Each isotope below has VASP's error in a for the worst test with s-like spin, and for the worst with pure p or d spin, whose a comes from polarisation alone, where there was such a test. Those errors are percentages of the all-electron HSE06 value, and a positive one lies on the side away from zero. With p or d spin, much of r²SCAN's and PBEsol's difference from HSE06 in a is this error in the core's treatment, so b and the atoms' spins compare the functionals more fairly. The field gradients weren't tested in that way. Quadrupole couplings of B, Zn, Ga, Ge and In may be somewhat off. Searching 61 defects again, with three times the random moves, found a lower state at 7 of their 183 stable charges (4%).", "definitions": "Couplings are for H = S·A·I, with the state's whole spin S, and include the sign of the isotope's magnetic moment. The isotropic part a is the contact term. The axial part b is half of the dipolar principal value of largest size, so an axial tensor has a + 2b along its axis and a − b across it. At g = 2, 28.0 MHz splits a line by 1 mT. Vzz is the electric field gradient's principal value of largest size, and η is |Vxx − Vyy|/|Vzz|. In the methods other than HSE06, b and Vzz are from the principal values whose axes lie nearest to HSE06's. An atom's spin is the net spin, in electrons, of all the space that is nearer to it than to any other atom, so a vacancy's is shared among its neighbours. The parts by angular momentum are those within its PAW sphere, which misses much of a diffuse orbital and can take in some of a neighbour's. Places are in Å from the defect's middle. They and the axes are in the Cartesian frame of the primitive cell below. A small v is a vacancy.", "structure_in_HSE06": {"in_words": "One C lies 0.86 Å from a 4-fold site of Si, with 3 O at 1.27 to 1.28 Å. One O lies between the sites, with 1 O at 1.33 Å. Those two atoms are 3.01 Å apart.", "atoms_as_element_x_y_z_spin": ["C -1.20 -0.82 -0.38 0.00", "O 1.20 0.82 0.38 0.72", "O -0.62 -1.57 -1.23 0.00", "O -1.36 0.42 -0.63 0.00", "O -1.68 -1.32 0.69 0.00", "O 0.89 -0.40 0.81 0.25"]}, "spin_on_all_atoms_by_element": {"HSE06": {"C": 0.0, "O": 1.0, "Si": 0.0}, "DD-PBE0": {"C": 0.0, "O": 1.0, "Si": 0.0}, "r²SCAN": {"C": 0.0, "O": 1.0, "Si": 0.0}, "PBEsol": {"C": 0.0, "O": 0.99, "Si": 0.01}}, "isotopes": {"¹⁷O": {"I": "5/2", "γ/2π_MHz/T": -5.774, "Q_barn": -0.0256, "natural_abundance_percent": 0.038, "tests_on_radicals": {"with s-like spin": {"all_electron_a_in_HSE06_MHz": -275, "VASP's_error_percent": {"HSE06": 3, "r²SCAN": 15, "PBEsol": 6}}, "with pure p spin": {"all_electron_a_in_HSE06_MHz": -58.8, "VASP's_error_percent": {"HSE06": 5, "r²SCAN": 69, "PBEsol": 19}}, "VASP's_error_in_b_in_HSE06_percent": 2}}, "¹³C": {"I": "1/2", "γ/2π_MHz/T": 10.708, "natural_abundance_percent": 1.07, "tests_on_radicals": {"with s-like spin": {"all_electron_a_in_HSE06_MHz": 288, "VASP's_error_percent": {"HSE06": 1, "r²SCAN": 9, "PBEsol": 5}}, "with pure p spin": {"all_electron_a_in_HSE06_MHz": 83.2, "VASP's_error_percent": {"HSE06": 5, "r²SCAN": 40, "PBEsol": 19}}, "VASP's_error_in_b_in_HSE06_percent": 3}}, "²⁹Si": {"I": "1/2", "γ/2π_MHz/T": -8.465, "natural_abundance_percent": 4.6832, "tests_on_radicals": {"with s-like spin": {"all_electron_a_in_HSE06_MHz": -416, "VASP's_error_percent": {"HSE06": 1, "r²SCAN": -5, "PBEsol": 2}}, "with pure p spin": {"all_electron_a_in_HSE06_MHz": -145, "VASP's_error_percent": {"HSE06": 3, "r²SCAN": -15, "PBEsol": 8}}, "VASP's_error_in_b_in_HSE06_percent": -1}}}, "about_the_shells": "No symmetry was imposed on the runs. The approximate point group has those of the crystal's operations that keep the nearby atoms within 0.07 Å (0.2 Å in a flexible network, if its bonds match), and the main spins and their couplings within 15%, in HSE06 or on a mesh if one was run. Spins and tensors are averaged over it, since the supercell and its k-point often have less symmetry than the defect. Where they split like nuclei by more than that, the group found is too low. A shell is the nuclei of one element that lie about as far from the defect's middle and whose principal values match within about 5% of the largest, by symmetry or by chance. Its values are their mean, and its place, neighbours and axis are those of one of them. Only the defect's own atoms, those with the most spin and the most strongly coupled are given, and none that lies nearly as close to the defect's image in the next cell. The values are for one frozen structure, whose spin can be gathered on fewer atoms than ESR finds. A real centre that hops or tunnels between like distortions shows their average, and one on another of the host's sites may differ.", "approximate_point_group": "C1", "shells": [{"nucleus": "¹⁷O", "count": 1, "role": "the defect's own and the one with the most spin in HSE06", "place_Å": "1.20 0.82 0.38", "neighbours": "1 O at 1.33 Å", "spin_on_each_atom": {"HSE06": 0.723, "DD-PBE0": 0.762, "r²SCAN": 0.704, "PBEsol": 0.662}, "spin_in_its_sphere_in_HSE06": {"s": 0.01, "p": 0.6}, "isotropic_a_MHz": {"HSE06": -44.8, "DD-PBE0": -62.3, "r²SCAN": -85.8, "PBEsol": -18.5}, "core's_part_of_a_in_HSE06_MHz": 102, "axial_b_MHz": {"HSE06": -123, "DD-PBE0": -129, "r²SCAN": -121, "PBEsol": -110}, "principal_values_in_HSE06_MHz": [-290, 78.4, 77.1], "axis_of_b_in_HSE06": "-0.52 0.40 0.76", "quadrupole_coupling_eQVzz/h_MHz": {"HSE06": 20.2, "DD-PBE0": 20.8, "r²SCAN": 19.9, "PBEsol": 18.8}, "η_in_HSE06": 0.53}, {"nucleus": "¹³C", "count": 1, "role": "the defect's own", "place_Å": "-1.20 -0.82 -0.38", "from_the_nearest_atom_with_the_most_spin_Å": 3.01, "neighbours": "3 O at 1.27 to 1.28 Å", "spin_on_each_atom": {"HSE06": -0.001, "DD-PBE0": -0.001, "r²SCAN": -0.002, "PBEsol": -0.002}, "isotropic_a_MHz": {"HSE06": -0.05, "DD-PBE0": 0.02, "r²SCAN": -0.36, "PBEsol": -0.17}, "core's_part_of_a_in_HSE06_MHz": 0.08, "axial_b_MHz": {"HSE06": 0.66, "DD-PBE0": 0.68, "r²SCAN": 0.57, "PBEsol": 0.54}, "principal_values_in_HSE06_MHz": [1.27, -0.74, -0.68], "axis_of_b_in_HSE06": "0.84 0.42 0.35"}, {"nucleus": "¹⁷O", "count": 1, "place_Å": "0.89 -0.40 0.81", "from_the_nearest_atom_with_the_most_spin_Å": 1.33, "neighbours": "1 O at 1.33 Å and 1 Si at 1.71 Å", "spin_on_each_atom": {"HSE06": 0.254, "DD-PBE0": 0.223, "r²SCAN": 0.267, "PBEsol": 0.293}, "spin_in_its_sphere_in_HSE06": {"s": 0.004, "p": 0.205}, "isotropic_a_MHz": {"HSE06": -25.4, "DD-PBE0": -33.2, "r²SCAN": -39.4, "PBEsol": -11.2}, "core's_part_of_a_in_HSE06_MHz": 37.6, "axial_b_MHz": {"HSE06": -48.6, "DD-PBE0": -45.1, "r²SCAN": -49.7, "PBEsol": -51.8}, "principal_values_in_HSE06_MHz": [-123, 25.2, 21.2], "axis_of_b_in_HSE06": "-0.53 0.40 0.75", "quadrupole_coupling_eQVzz/h_MHz": {"HSE06": -12.7, "DD-PBE0": -13.4, "r²SCAN": -12.7, "PBEsol": -11.6}, "η_in_HSE06": 0.19}, {"nucleus": "²⁹Si", "count": 1, "place_Å": "2.09 -0.84 1.93", "from_the_nearest_atom_with_the_most_spin_Å": 2.44, "neighbours": "4 O at 1.59 to 1.71 Å", "spin_on_each_atom": {"HSE06": 0.004, "DD-PBE0": 0.003, "r²SCAN": 0.004, "PBEsol": 0.006}, "spin_in_its_sphere_in_HSE06": {"s": -0.001, "p": -0.001, "d": 0.002}, "isotropic_a_MHz": {"HSE06": 8.7, "DD-PBE0": 8.84, "r²SCAN": 10.8, "PBEsol": 9.17}, "axial_b_MHz": {"HSE06": -0.63, "DD-PBE0": -0.62, "r²SCAN": -0.6, "PBEsol": -0.63}, "principal_values_in_HSE06_MHz": [9.96, 8.71, 7.43]}, {"nucleus": "²⁹Si", "count": 1, "place_Å": "2.98 1.53 3.61", "from_the_nearest_atom_with_the_most_spin_Å": 3.75, "neighbours": "4 O at 1.61 to 1.62 Å", "spin_on_each_atom": {"HSE06": 0.0, "DD-PBE0": 0.0, "r²SCAN": 0.0, "PBEsol": 0.0}, "isotropic_a_MHz": {"HSE06": -0.49, "DD-PBE0": -0.36, "r²SCAN": -0.6, "PBEsol": -0.7}, "axial_b_MHz": {"HSE06": -0.29, "DD-PBE0": -0.29, "r²SCAN": -0.29, "PBEsol": -0.29}, "principal_values_in_HSE06_MHz": [-1.07, -0.23, -0.18], "axis_of_b_in_HSE06": "0.51 0.32 0.80"}, {"nucleus": "²⁹Si", "count": 1, "place_Å": "3.04 1.59 -1.82", "from_the_nearest_atom_with_the_most_spin_Å": 2.97, "neighbours": "4 O at 1.61 to 1.62 Å", "spin_on_each_atom": {"HSE06": 0.0, "DD-PBE0": 0.0, "r²SCAN": 0.0, "PBEsol": 0.0}, "isotropic_a_MHz": {"HSE06": 0.33, "DD-PBE0": 0.28, "r²SCAN": 0.25, "PBEsol": 0.5}, "axial_b_MHz": {"HSE06": -0.49, "DD-PBE0": -0.5, "r²SCAN": -0.48, "PBEsol": -0.48}, "principal_values_in_HSE06_MHz": [0.83, 0.81, -0.64], "axis_of_b_in_HSE06": "-0.61 -0.32 0.72"}, {"nucleus": "²⁹Si", "count": 1, "place_Å": "2.04 3.88 -0.03", "from_the_nearest_atom_with_the_most_spin_Å": 3.2, "neighbours": "4 O at 1.61 Å", "spin_on_each_atom": {"HSE06": 0.0, "DD-PBE0": 0.0, "r²SCAN": 0.0, "PBEsol": 0.0}, "isotropic_a_MHz": {"HSE06": 0.36, "DD-PBE0": 0.33, "r²SCAN": 0.57, "PBEsol": 0.55}, "axial_b_MHz": {"HSE06": -0.36, "DD-PBE0": -0.37, "r²SCAN": -0.34, "PBEsol": -0.33}, "principal_values_in_HSE06_MHz": [0.78, 0.65, -0.36], "axis_of_b_in_HSE06": "0.26 0.96 -0.13"}, {"nucleus": "²⁹Si", "count": 1, "place_Å": "-0.46 3.59 1.75", "from_the_nearest_atom_with_the_most_spin_Å": 3.51, "neighbours": "4 O at 1.60 to 1.61 Å", "spin_on_each_atom": {"HSE06": 0.0, "DD-PBE0": 0.0, "r²SCAN": 0.0, "PBEsol": 0.0}, "isotropic_a_MHz": {"HSE06": 0.28, "DD-PBE0": 0.27, "r²SCAN": 0.4, "PBEsol": 0.39}, "axial_b_MHz": {"HSE06": -0.33, "DD-PBE0": -0.34, "r²SCAN": -0.33, "PBEsol": -0.31}, "principal_values_in_HSE06_MHz": [0.64, 0.57, -0.38], "axis_of_b_in_HSE06": "-0.44 0.83 0.33"}], "agreement_between_methods": {"about": "Each is against HSE06. The overlap is 1 − Σ|s − s′|/Σ(|s| + |s′|) over all atoms, and is 1 where their spins are the same. The counts and the mean are over the shells above that have a principal value of 5 MHz or more in HSE06, and the mean is of the changes' sizes, in the principal value whose axis lies nearest to that of HSE06's largest.", "DD-PBE0": {"overlap_of_the_atoms'_spins": 0.96, "shells_with_the_same_sign_of_a": "3 of 3", "same_strongest_shell": true, "mean_change_in_the_largest_principal_value_percent": 4}, "r²SCAN": {"overlap_of_the_atoms'_spins": 0.98, "shells_with_the_same_sign_of_a": "3 of 3", "same_strongest_shell": true, "mean_change_in_the_largest_principal_value_percent": 16}, "PBEsol": {"overlap_of_the_atoms'_spins": 0.94, "shells_with_the_same_sign_of_a": "3 of 3", "same_strongest_shell": true, "mean_change_in_the_largest_principal_value_percent": 10}}, "host_crystal": {"space_group": "P3_221", "primitive_cell_Å": ["4.9192 0.0000 0.0000", "-2.4596 4.2602 0.0000", "0.0000 0.0000 5.4160"], "supercell_matrix": [[-2, 1, 0], [-2, -3, 0], [2, 1, 2]], "nearest_image_Å": 13}, "run_times": ["a rough start in PBEsol or PBEsol+U, an HSE06 relaxation, and the couplings in HSE06 and then in the three other methods, in VASP (145 atoms): 5,710 s on 16 vCPUs (AMD EPYC)."]}